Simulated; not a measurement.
{"material": "amorphous AlLuO₃ on Si", "family": "amorphous insulators on silicon, germanium and other cubic channels", "design": {"channel": "Si", "host": "Al", "guest": "Lu", "share": 0.5, "nitrogen": 0}, "what": "one cell of amorphous AlLuO₃", "formula": "Al22Lu22O66", "method": "Quenched from the melt with the learned potential PET-MAD, which also gave the vibrations, and relaxed with its cell in r²SCAN (our DFT code). The gap with vibrations is from one snapshot, so its difference from the gap at rest is noisy. A gap is at Γ. It passes over one filled level for every 20 anions, and up to as many empty ones that are spread over fewer than ten atoms. The optical permittivity is from r²SCAN in VASP.", "check_against_measurements": {"summary": "This method failed its check, against internal photoemission from one group on 12 channels and photoemission from seven groups on silicon. Between channels, a change in the insulator's conduction edge over the channel's valence edge was 0.68 eV off (root mean square), where 0.5 was allowed and predicting no change gives 0.70. A change of insulator was 0.69 eV off for electrons, against 0.64, and 0.87 for holes, against 0.92. Without silica, both were about twice as far off as predicting no change. Against internal photoemission, the conduction edges of insulators other than silica lay 0.5 eV too low on silicon, on average, and 0.5 eV too high on germanium. Barriers for holes were 0.7 eV too high on average, and Al₂O₃'s and HfO₂'s on silicon 0.9 to 2.3 eV too high. Nine of the alloy channels weren't compared, SiGe among them. The channel's gap, which the barrier for electrons subtracts, is unchecked, as are the density, the permittivity and the bonds.", "properties": {}}, "caveats": ["By our own rule, a cell is partly crystallised if its cations' strongest Bragg peak is over half a perfect crystal's. Glassy ones have 0.15 to 0.4 of it, and some lie between.", "The hybrid's gaps of these glasses can miss those of real films by about 2 eV either way. Silica's is 9.9 eV against a measured 8.9 (Afanas'ev and Stesmans, 2000)."], "quench_ps": 13.8, "partly_crystallised": false, "density_g_cm3": 6.673, "optical_permittivity_zz": 3.278, "gap_ev": {"r2scan": 4.211, "hse06": 5.375, "dielectric_dependent_pbe0": 6.649, "dielectric_dependent_pbe0_with_vibrations": 6.484}, "cations": {"Al": {"anions_around": 4.364, "median_bond_angstrom": 1.788}, "Lu": {"anions_around": 6.545, "median_bond_angstrom": 2.267}}, "largest_force_left_ev_angstrom": 0.044, "structure_from_learned_potential": {"lattice_angstrom": [[11.107, 0.0, 0.0], [0.0, 11.107, 0.0], [0.0, 0.0, 11.107]], "sites_fractional": [["O", 0.8054, 0.7886, 0.0482], ["Lu", 0.8949, 0.7283, 0.8889], ["O", 0.8926, 0.0852, 0.4507], ["O", 0.6461, 0.181, 0.2437], ["O", 0.0326, 0.6543, 0.9929], ["Lu", 0.4981, 0.2549, 0.3486], ["Lu", 0.4723, 0.9119, 0.5059], ["Lu", 0.7359, 0.0229, 0.3356], ["Al", 0.575, 0.133, 0.607], ["O", 0.2639, 0.2518, 0.6863], ["Al", 0.3797, 0.5302, 0.4009], ["O", 0.1989, 0.2714, 0.1626], ["O", 0.6192, 0.3926, 0.4046], ["O", 0.0932, 0.4382, 0.6802], ["O", 0.3133, 0.5306, 0.8027], ["O", 0.7562, 0.6681, 0.4293], ["Al", 0.1739, 0.4858, 0.5475], ["O", 0.9975, 0.3943, 0.913], ["Lu", 0.2776, 0.0188, 0.3071], ["O", 0.4088, 0.8819, 0.3316], ["Al", 0.824, 0.8096, 0.4568], ["Al", 0.6224, 0.6462, 0.5095], ["Al", 0.0371, 0.9859, 0.8574], ["O", 0.9973, 0.6262, 0.2481], ["O", 0.0914, 0.0242, 0.7082], ["O", 0.4132, 0.1301, 0.1884], ["O", 0.1072, 0.1326, 0.3367], ["Al", 0.5968, 0.2798, 0.9223], ["O", 0.5577, 0.0828, 0.4487], ["O", 0.5391, 0.9999, 0.6853], ["Lu", 0.276, 0.9382, 0.7364], ["Al", 0.105, 0.6391, 0.1316], ["O", 0.6027, 0.5467, 0.6355], ["O", 0.3639, 0.4063, 0.3051], ["O", 0.6271, 0.6464, 0.1905], ["Lu", 0.5968, 0.5499, 0.0233], ["O", 0.8073, 0.4307, 0.7331], ["Al", 0.558, 0.0861, 0.1466], ["O", 0.3784, 0.7978, 0.806], ["O", 0.9728, 0.3079, 0.1472], ["Al", 0.2412, 0.8695, 0.0384], ["O", 0.3669, 0.0547, 0.8696], ["O", 0.5821, 0.4321, 0.848], ["O", 0.2149, 0.7515, 0.1378], ["Lu", 0.0311, 0.1189, 0.1541], ["Al", 0.9343, 0.4115, 0.6323], ["Al", 0.1889, 0.2781, 0.3299], ["Al", 0.0048, 0.6799, 0.6054], ["O", 0.2062, 0.0056, 0.1233], ["O", 0.7201, 0.1859, 0.61], ["O", 0.6043, 0.9136, 0.8856], ["Lu", 0.4206, 0.734, 0.2045], ["O", 0.3216, 0.0333, 0.5667], ["Al", 0.2306, 0.7511, 0.448], ["Lu", 0.7762, 0.2977, 0.1616], ["O", 0.1355, 0.6418, 0.5203], ["O", 0.9302, 0.5515, 0.551], ["O", 0.319, 0.7903, 0.5766], ["Lu", 0.3537, 0.422, 0.114], ["O", 0.2991, 0.6524, 0.3432], ["O", 0.75, 0.3108, 0.9717], ["O", 0.8874, 0.9301, 0.8604], ["O", 0.7726, 0.7007, 0.733], ["Lu", 0.4118, 0.6531, 0.6897], ["Al", 0.6306, 0.5049, 0.284], ["O", 0.4055, 0.8503, 0.0416], ["O", 0.1617, 0.8866, 0.4018], ["O", 0.7173, 0.9102, 0.514], ["O", 0.9526, 0.8197, 0.5489], ["O", 0.3328, 0.5011, 0.5491], ["Lu", 0.1001, 0.2415, 0.7852], ["O", 0.1589, 0.8925, 0.9031], ["Al", 0.0937, 0.3591, 0.0516], ["Lu", 0.6634, 0.372, 0.5847], ["O", 0.5663, 0.6695, 0.8626], ["O", 0.482, 0.2625, 0.573], ["Lu", 0.7557, 0.9656, 0.0241], ["O", 0.7787, 0.5574, 0.9254], ["O", 0.3097, 0.2064, 0.4073], ["O", 0.1684, 0.4963, 0.0869], ["Lu", 0.1305, 0.5473, 0.8598], ["Lu", 0.3856, 0.3564, 0.8002], ["O", 0.6309, 0.9514, 0.1768], ["O", 0.5555, 0.2032, 0.7861], ["Al", 0.6817, 0.5725, 0.7824], ["O", 0.5589, 0.7623, 0.5956], ["Lu", 0.9438, 0.4865, 0.3688], ["O", 0.1216, 0.3972, 0.418], ["O", 0.8506, 0.3511, 0.4952], ["O", 0.5961, 0.12, 0.9939], ["O", 0.2153, 0.3191, 0.9313], ["O", 0.0376, 0.6788, 0.7568], ["Al", 0.3354, 0.1905, 0.5627], ["Al", 0.8613, 0.2004, 0.5477], ["Lu", 0.0492, 0.9931, 0.5088], ["Al", 0.4893, 0.8013, 0.9147], ["O", 0.5777, 0.4075, 0.1613], ["Al", 0.5258, 0.0556, 0.847], ["O", 0.8465, 0.0863, 0.1527], ["Lu", 0.8147, 0.7008, 0.2108], ["O", 0.4409, 0.3006, 0.9814], ["O", 0.0625, 0.1208, 0.9447], ["O", 0.7904, 0.4782, 0.2503], ["Lu", 0.2994, 0.1541, 0.022], ["Al", 0.8404, 0.4145, 0.891], ["O", 0.4186, 0.5893, 0.0725], ["O", 0.8457, 0.8613, 0.3109], ["Lu", 0.6916, 0.8668, 0.7016], ["O", 0.9591, 0.2464, 0.661], ["O", 0.5252, 0.5975, 0.3911]]}, "structure_after_r2scan": {"lattice_angstrom": [[11.171, -0.022, 0.044], [-0.022, 11.369, -0.197], [0.044, -0.197, 10.778]], "sites_fractional": [["O", 0.8088, 0.7932, 0.0488], ["Lu", 0.9006, 0.7299, 0.8882], ["O", 0.8883, 0.0822, 0.4502], ["O", 0.6453, 0.1815, 0.2449], ["O", 0.0298, 0.6502, 0.9964], ["Lu", 0.4982, 0.2583, 0.3514], ["Lu", 0.4839, 0.9117, 0.5089], ["Lu", 0.7322, 0.0231, 0.3371], ["Al", 0.578, 0.1383, 0.6153], ["O", 0.2621, 0.2502, 0.6907], ["Al", 0.3816, 0.532, 0.4001], ["O", 0.1923, 0.2676, 0.1683], ["O", 0.6211, 0.3954, 0.403], ["O", 0.093, 0.4401, 0.678], ["O", 0.3114, 0.5327, 0.8072], ["O", 0.7546, 0.6732, 0.4261], ["Al", 0.1724, 0.4934, 0.5452], ["O", 0.9916, 0.3932, 0.9187], ["Lu", 0.2829, 0.0165, 0.3118], ["O", 0.4096, 0.8806, 0.3327], ["Al", 0.8216, 0.8114, 0.4514], ["Al", 0.6247, 0.6485, 0.5109], ["Al", 0.0369, 0.9865, 0.8564], ["O", 0.9945, 0.6288, 0.2544], ["O", 0.092, 0.0245, 0.7049], ["O", 0.4119, 0.1286, 0.1866], ["O", 0.108, 0.1275, 0.3474], ["Al", 0.5922, 0.2786, 0.9199], ["O", 0.56, 0.0846, 0.451], ["O", 0.5558, 0.0003, 0.6868], ["Lu", 0.2756, 0.9318, 0.7331], ["Al", 0.1044, 0.6408, 0.1376], ["O", 0.6065, 0.5506, 0.6355], ["O", 0.37, 0.4044, 0.3068], ["O", 0.6255, 0.6436, 0.1863], ["Lu", 0.5885, 0.5421, 0.0185], ["O", 0.8124, 0.4367, 0.7263], ["Al", 0.5569, 0.0871, 0.1453], ["O", 0.3772, 0.7986, 0.8096], ["O", 0.9692, 0.3137, 0.1659], ["Al", 0.2401, 0.8681, 0.0391], ["O", 0.3693, 0.0459, 0.8721], ["O", 0.5773, 0.4247, 0.8399], ["O", 0.2125, 0.7522, 0.1369], ["Lu", 0.0301, 0.1212, 0.1602], ["Al", 0.9385, 0.4123, 0.6214], ["Al", 0.1873, 0.2699, 0.3382], ["Al", 0.0008, 0.6785, 0.5963], ["O", 0.2053, 0.0043, 0.1255], ["O", 0.7217, 0.1947, 0.6115], ["O", 0.6048, 0.9122, 0.8888], ["Lu", 0.4218, 0.7312, 0.2036], ["O", 0.3363, 0.0342, 0.5725], ["Al", 0.2341, 0.7529, 0.4484], ["Lu", 0.7689, 0.2982, 0.16], ["O", 0.1386, 0.6466, 0.5191], ["O", 0.9378, 0.5461, 0.5366], ["O", 0.3246, 0.7927, 0.5778], ["Lu", 0.3429, 0.4198, 0.1141], ["O", 0.3029, 0.651, 0.3415], ["O", 0.7468, 0.3135, 0.964], ["O", 0.8877, 0.9295, 0.8542], ["O", 0.776, 0.7044, 0.7323], ["Lu", 0.4124, 0.653, 0.6919], ["Al", 0.6304, 0.5043, 0.2819], ["O", 0.4039, 0.8474, 0.0466], ["O", 0.1662, 0.8859, 0.4067], ["O", 0.7137, 0.9102, 0.5102], ["O", 0.9475, 0.8184, 0.5489], ["O", 0.3307, 0.5086, 0.5514], ["Lu", 0.0968, 0.2407, 0.7872], ["O", 0.1539, 0.8915, 0.9018], ["Al", 0.0869, 0.3611, 0.0593], ["Lu", 0.6645, 0.3754, 0.5877], ["O", 0.5635, 0.6688, 0.8646], ["O", 0.4827, 0.2659, 0.5752], ["Lu", 0.758, 0.9631, 0.0254], ["O", 0.7752, 0.5598, 0.925], ["O", 0.3111, 0.2041, 0.4101], ["O", 0.1602, 0.4952, 0.103], ["Lu", 0.1265, 0.544, 0.8572], ["Lu", 0.3836, 0.3625, 0.7981], ["O", 0.6283, 0.956, 0.1743], ["O", 0.5494, 0.1967, 0.783], ["Al", 0.686, 0.5836, 0.7803], ["O", 0.5628, 0.7633, 0.6021], ["Lu", 0.9504, 0.4719, 0.3472], ["O", 0.1261, 0.3958, 0.4172], ["O", 0.8539, 0.3468, 0.4835], ["O", 0.5988, 0.1231, 0.9913], ["O", 0.2093, 0.3231, 0.9382], ["O", 0.0368, 0.6737, 0.7521], ["Al", 0.3399, 0.1871, 0.5677], ["Al", 0.8611, 0.2041, 0.5432], ["Lu", 0.043, 0.9906, 0.5064], ["Al", 0.4912, 0.8034, 0.9161], ["O", 0.5815, 0.4041, 0.1554], ["Al", 0.527, 0.0527, 0.8484], ["O", 0.8475, 0.0888, 0.1515], ["Lu", 0.8145, 0.6949, 0.207], ["O", 0.4352, 0.2975, 0.9798], ["O", 0.0644, 0.1204, 0.9475], ["O", 0.7886, 0.481, 0.2428], ["Lu", 0.2952, 0.1524, 0.0214], ["Al", 0.8371, 0.418, 0.8882], ["O", 0.4123, 0.5805, 0.0751], ["O", 0.8432, 0.8619, 0.3041], ["Lu", 0.7042, 0.8718, 0.7041], ["O", 0.9619, 0.2517, 0.6561], ["O", 0.5266, 0.5957, 0.3921]]}, "run_times": ["r²SCAN and HSE06 on the channel's crystal in our DFT code (8 atoms): 26 s on 16 vCPUs (Intel Xeon).", "melt, quench and vibrations of the glass with PET-MAD, 6 runs (110 atoms): 2,992 to 3,443 s each on 4 vCPUs (AMD EPYC).", "r²SCAN relaxation of the glass in our DFT code, 6 runs (110 atoms): 153 to 963 s each on 16 vCPUs (AMD EPYC, Intel Xeon).", "levels of the glass in our DFT code, once with HSE06 and twice with dielectric-dependent PBE0, 6 runs (110 atoms): 305 to 1,086 s each on 16 vCPUs (AMD EPYC, Intel Xeon).", "melt and quench of the insulator on the channel with PET-MAD, 10 runs (224 atoms): 840 to 2,180 s each on 16 vCPUs (AMD EPYC, Intel Xeon).", "r²SCAN relaxation of the stack in our DFT code, 10 runs (224 atoms): 108 to 184 s each on 16 vCPUs (AMD EPYC, Intel Xeon)."]}